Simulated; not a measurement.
{"formula": "Cs3WH7", "space_group": "Fmm2", "property": "Bader charges", "method": {"name": "r²SCAN, with Bader's analysis of the density", "program": "our DFT code", "known_error": "In our tests on over 100 crystals, our DFT code's and VASP's mean charges of an element differed by 0.01 e in the median, and by about 0.3 e at most, in perchlorates, where our DFT code's match a calculation with all the electrons."}, "notes": ["Sites are numbered by element in the order of the structure's list, and are given only where an element's atoms differ by 0.05 e or more.", "A Bader charge is not an oxidation state: in a salt it's usually smaller, and in an alloy it also counts how the atoms share the space.", "Our own script averages the atoms' charges, and gives any maximum of the density on a bond between two like atoms of a non-metal or metalloid to those atoms.", "The values leave out spin–orbit coupling.", "The remaining notes are on the crystal's structure and ground state.", "The magnetic orders were compared without spin–orbit coupling, which is strong on W, and can change which is lowest.", "r²SCAN can choose the wrong magnetic order, or give one to a crystal that really has none."], "caution": "The crystal's structure or ground state is in some doubt; see the notes after the results.", "values": {"mean_charges_e": {"Cs": 0.8, "W": 1.46, "H": -0.55}, "charges_of_unlike_sites_e": {"H1": -0.55, "H2": -0.61, "H3": -0.51, "H4": -0.53}, "mean_basin_volumes_Å3": {"Cs": 37.6, "W": 16.8, "H": 11.4}}, "structure": {"cell": {"a": 9.344, "b": 9.833, "c": 9.101}, "sites": [["Cs", "4a", 0, 0, 0], ["Cs", "8b", 0.25, 0.25, 0.2349], ["W", "4a", 0, 0, 0.4792], ["H", "4a", 0, 0, 0.6784], ["H", "8c", 0, 0.1894, 0.4789], ["H", "8d", 0.1092, 0, 0.3191], ["H", "8d", 0.1849, 0, 0.5358]], "relaxed_in": "r²SCAN", "starting_structure": "a calculated one from the Alexandria database"}, "ground_state": {"method": "r²SCAN", "program": "our DFT code", "energy_above_hull_meV_per_atom": 57, "magnetic_order": "antiferromagnetic"}, "notes_on_the_results": {"notes": ["The remaining notes are on the crystal's structure and ground state.", "Without a U, the gap in r²SCAN of a compound with moments on an open d shell can be several times too narrow."]}, "run_times": {"this_property": ["Our DFT code, r²SCAN single point with Bader charges (22 atoms, 96 k-points, spin-polarised): 28 s on 16 vCPUs (Intel Xeon)."]}}